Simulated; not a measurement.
{"formula": "CaTa4Se8", "space_group": "R-3m", "property": "orbital make-up of the electronic states", "method": {"name": "r²SCAN, with Löwdin's projections of the states", "program": "our DFT code", "known_error": "In our tests on 61 crystals, our DFT code and VASP agreed within 0.05 eV on a centre and 1 point on a share nine times in ten, but another choice of orbitals often changes a share by 10 to 60% of itself, and typically moves a centre by 0.1 eV, or by 0.3 for an early metal's d and 0.7 for a metal's p."}, "notes": ["Our DFT code projects the states on free atoms' orbitals, made orthogonal by Löwdin's method, and our own script averages over energy, so counts and shares are approximate.", "A shell's centre is the mean energy of the middle 80% of its filled states, over all its element's atoms, and its marks are the means around their 10% and 90% points. Its count includes its share of the bonds, so a formally empty shell has one too.", "Energies are from the Fermi level, and states are counted down to −17 eV. A shell may have gaps between its marks, so its centre is a mean and needn't be a level. Weight in a distant band can pull a mark far out, and the centre too.", "Densities of states are of both spins, and are converged to about 5%, except beside narrow peaks and in dips. Those at the Fermi level are averaged over about 0.1 eV, so beside a steep edge they take in its tail.", "The rest of the states lies in shells that aren't named, such as most elements' outer s, or in no orbital, as between the atoms. Most metals' empty p shells aren't projected on, so their neighbours' counts and shares take in part of that weight.", "The empty d shell of Ca is projected on for the shares, and not for the counts.", "The d shell of Ca is wide enough to take in part of the neighbours' states, so its weight at the Fermi level can be too high.", "These states are calculated without spin–orbit coupling, which would split Se 4p and Ta 5d."], "values": {"filled_shells": {"Ta 5d": {"electrons_per_atom": 3.9, "centre_eV": null, "lower_mark_eV": null, "upper_mark_eV": -0.3}, "Se 4p": {"electrons_per_atom": 4.5, "centre_eV": -4.18, "lower_mark_eV": -6.1, "upper_mark_eV": -2.2}}, "states_at_the_fermi_level_per_eV_per_atom": 0.52, "mean_states_per_eV_per_atom_in_ranges_from_the_fermi_level": {"−1.5 to 0 eV": 0.33, "−0.3 to 0 eV": 0.49, "0 to 0.3 eV": 0.37, "0 to 1.5 eV": 0.5}, "shares_at_the_fermi_level_percent": {"Ta 5d": 76, "Se 4p": 19, "Ca 3d": 1, "the rest": 4}, "states_at_the_fermi_level_per_eV_per_atom_of_its_element": {"Ca 3d": 0.093, "Ta 5d": 1.28, "Se 4p": 0.16}}, "structure": {"cell": {"a": 7.047, "c": 21.794}, "sites": [["Ca", "3a", 0, 0, 0], ["Ta", "3b", 0, 0, 0.5], ["Ta", "9d", 0.5, 0, 0.5], ["Se", "6c", 0, 0, 0.2413], ["Se", "18h", 0.1639, 0.8361, 0.5751]], "relaxed_in": "r²SCAN", "starting_structure": "a calculated one from the Alexandria database"}, "ground_state": {"method": "r²SCAN", "program": "our DFT code", "energy_above_hull_meV_per_atom": 105, "magnetic_order": "none"}, "notes_on_the_results": {"notes": ["Part of Ta 5d lies far down, among the s bands, which pull its lower mark down to −9.2 eV, and can pull its centre too, which comes out at −3.51 eV, so neither is given as a value.", "Within 1.5 eV of the Fermi level the density of states, per eV and atom and averaged over about 0.1 eV, is highest (0.63) at the upper end of that range. Within 1.5 eV of the Fermi level it is lowest (0.11) at −1.45 eV."]}, "run_times": {"this_property": ["Our DFT code, r²SCAN single point with density of states, 2 runs (13 atoms, 6×6×6 k-mesh, 11×11×11 k-mesh for the density of states): 28 to 52 s each on 16 vCPUs (Intel Xeon).", "Of these, the runs added for the analysis of the shells (methods run: r²SCAN) used 14 vCPU-minutes.", "Of these, the runs added for the analysis of the Fermi level (methods run: r²SCAN) used 7.5 vCPU-minutes.", "A calculation may also rest on runs that weren't added for it."]}}